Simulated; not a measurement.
{"formula": "Dy4Rh7Ge6", "space_group": "Im-3m", "property": "optical response and colour of a metal", "method": {"name": "r²SCAN", "program": "our DFT code", "known_error": "In our tests on 21 metals, its reflectance near 633 nm missed the measured one by 4 percentage points in the median, but by 19 to 28 in copper, TiN and AuAl₂, and in an earlier test by 38 in VN."}, "notes": ["The spectrum is that of independent particles, without local fields or spin–orbit coupling. The free electrons' damping isn't calculated, but taken as 0.1 eV. The transitions between bands are smeared by 0.1 eV, and their lifetimes, which would smooth peaks and dips, are left out.", "A reflectance is a flat surface's at normal incidence, and the colour is that of its mirror reflection in daylight. They and ε are means over polarisations. The film is free-standing and has that mean ε, and the sunlight is AM1.5G. The sphere is far smaller than the wavelength, and a value for a range is a mean over photon energy. The dip is the lowest clear local minimum from 390 to 750 nm, and its place is only rough.", "The 4f electrons of Dy are held in the core, so every transition from or to them is missing.", "The lowest plasmon is taken as the first energy at which ε₁ rises through zero with an ε₂ under 2, or under 5 if that zero is sharp. The strongest peak of energy loss can lie far higher. Over 8 eV ε₁ often grazes zero, so the plasmon can be many eV wide, and another zero could have counted. Its energy hasn't been tested against measurement.", "The remaining notes are on the crystal's structure and ground state.", "Dy is calculated as trivalent, with its 4f electrons held in the core, so their moment and levels are left out. Its PAW file is pslibrary's, regenerated with an added f projector that was set by agreement with VASP."], "values": {"unscreened_plasma_energy_of_free_electrons_eV": 2.83, "lowest_plasmon_eV": 16.95, "interband_onset_eV": null, "reflectance_percent": {"450 nm": 44, "550 nm": 56, "633 nm": 56, "650 nm": 56}, "permittivity_at_633_nm": {"ε1": 6.3, "ε2": 29}, "dip_in_reflectance": {"wavelength_nm": 450, "reflectance_percent": 44}, "interband_ε2": {"0.5 eV": 63, "0.75 eV": 25, "1 eV": 15, "1.25 eV": 15, "1.5 eV": 22, "2 eV": 29, "3 eV": 17, "5 eV": 9.2}, "colour_CIELAB": {"L*": 79, "a*": -1, "b*": 9, "C*": 9}, "sunlight_absorbed_by_an_opaque_piece_percent": 47, "daylight_through_a_10_nm_film_percent": 20, "absorption_of_a_small_sphere_in_water_um2_per_um3": {"400 to 700 nm": 13, "700 to 1350 nm": 4.1}, "mean_interband_ε2_from_800_to_2500_nm": 24}, "structure": {"cell": {"a": 8.34}, "sites": [["Dy", "8c", 0.25, 0.25, 0.25], ["Rh", "2a", 0, 0, 0], ["Rh", "12d", 0.25, 0, 0.5], ["Ge", "12e", 0.3226, 0, 0]], "relaxed_in": "r²SCAN", "starting_structure": "a calculated one from the Materials Project"}, "ground_state": {"method": "r²SCAN", "program": "our DFT code", "energy_above_hull_meV_per_atom": 0, "magnetic_order_without_4f_moments": "none"}, "notes_on_the_results": {"notes": ["The mean ε₁ first rises through zero at 0.40 eV, but with an ε₂ of 63 that is too damped to count as a plasmon. The lowest zero that is sharp, or has little loss, is the plasmon at 16.95 eV.", "Up to 8 eV, the mean ε₂ of the transitions between bands has a local peak of 28 at 1.8 eV. It is already over 1 at 0.3 eV, the lowest energy that is looked at, so no onset is given. A clear window, in which it stays under 1 just above the plasmon, is looked for only where the plasmon lies under 5 eV.", "The absorption of a small sphere of it in water has no strong, clear peak between 0.5 and 5 eV, but rises to 51 μm² per μm³ by 5 eV. The sphere's plasmon needs ε₁ near −3.5 and a small ε₂."]}, "run_times": {"this_property": ["Our DFT code, r²SCAN single point with independent-particle optics (17 atoms, 6×6×6 k-mesh, 266 bands, k·p interpolation between the k-points): 1.7 min on 4 vCPUs (AMD EPYC)."]}}